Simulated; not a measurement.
{"step": "Si2H6* → 2 SiH3*", "covered_by": "CH2CHCH2*, 7 in the cell, or 4.4 a nm²", "face": "MnP-type RhSi(011)", "about": "Part of a network of reactions for the thermal atomic layer deposition of RhSi on itself. The slab was cut from the crystal at rev-vdW-DF2's lattice (a = 5.570, b = 3.107, c = 6.393 Å), and is 7.0 Å thick, with its lowest 50% of atoms held and Si outermost. In rev-vdW-DF2 it had the lowest surface energy of 38 endings of 9 low-index faces that aren't polar, each in its smallest cell, at chemical potentials midway between those of the film's equilibria with its two neighbouring solids. In rev-vdW-DF2's tests of this slab with Cl, CO and an adatom, a finer k-mesh than the energies' moved an energy of adsorption by up to 0.02 eV (1.2%), and more held layers by 0.05 eV (3.8%), where the percentages are of those energies' mean size. The film is taken to be this form of the crystal, though it may grow in another, or be amorphous.", "method": "Plane-wave PAW DFT in our DFT code. rev-vdW-DF2 made the structures and vibrations, from starts that learned potentials proposed, and r²SCAN+rVV10, optB88-vdW and RPBE are single points on those structures. optB88-vdW is close kin to rev-vdW-DF2, so their agreement shows little. RPBE has no dispersion, so it binds large fragments too weakly, to the slab and to each other. A star marks what is adsorbed. Energies are electronic, with no zero-point energy unless they say so. PET-MAD ran with D3 dispersion. The slab is Rh48Si48, with its lowest 48 atoms held, in a cell of 1.58 nm² by 27.5 Å, with a dipole correction. Its k-mesh is 2×2 shifted for structures and 2×2 shifted for energies, which are extrapolated from a Gaussian smearing of 0.2 eV. Each energy had a search for lower electronic states. rev-vdW-DF2's also tested for a magnet, and the other methods have spin only where it found one. In a bond or a structure the slab's atoms are marked (s) and the layer's (l), and z is from the slab's highest atom under the layer alone. Atoms count as bonded within 1.22 times the sum of their covalent radii plus 0.1 Å, and hollows of different stacking aren't told apart. Wavenumbers are with the slab held still, so by the reduced mass the stretch of a bond to one of its atoms is too low, by up to about half where that atom is much the lighter. The layer is held still too, so the stretch of a heavy atom's bond to one of its light atoms can be several times too low. The layer's copies are spectators, and whatever the equation names is added to them. Every structure has that same count, which stay whole on the slab but are arranged anew, and its energy is taken against the layer alone, as its own search arranged it, which needn't be the lowest way. What is added can squeeze the spectators into the rest of a small cell, which can cost more than on a wide face at this coverage. Only a metal atom that is added, bare or in a complex, may bond to spectators, and not if one of its ligands is their like. Any other bond to one counts as another species, and so as another step. Whether such a layer would form, or last at a process's temperature, isn't tested here. Each reactant and product is at its lowest found, in a cell of its own with the whole layer. But Si2H6* was sought by landing the free molecule, so a lower form may lie behind a barrier. A path may pass through such a form, and the values still count from the given one.", "the_layer_alone_in_rev-vdW-DF2": {"copies_by_their_bonds": {"C to 1 Si": 4, "C to 1 Rh (×2); C to 1 Si": 2, "C to 1 Rh; C to 1 Si (×2)": 1}}, "search": "The learned potential PET-MAD began 36 scans and 80 guesses with the bonds half made, tried tops in 96 further arrangements of the spectators, and refined the lowest.", "known_errors": ["Against 15 barriers of small molecules on Ru, Rh, Ir and NiAl, derived from measurements (three are those of functionals that match molecular beams, one of them RPBE), the mean absolute error was 0.41 eV (46% of the mean size) in rev-vdW-DF2, 0.50 (55%) in r²SCAN+rVV10, 0.35 (39%) in optB88-vdW and 0.16 (18%) in RPBE. On average rev-vdW-DF2 put the 7 from the gas 0.56 eV (77%) too low, the 5 splittings on the surface 0.29 eV (31%) too low and the 3 recombinations 0.28 eV (22%) too high. In rev-vdW-DF2, 29 differences between them of over 0.2 eV (0.87 on average) were 58% off, and 86% had the right sign. So rev-vdW-DF2 missed our pass mark (0.2 eV and 25%, with differences under 50% off and 85% right in sign). RPBE met it. Trends between faces are barely tested. No measured case had a halogen, a precursor or a large ligand, or was on Mo or a silicide.", "That check is of clean faces. Among spectators only two values were checked, water's binding among O on Ru and CO's barrier to burning among O on Rh (with 0.44 of a layer, against the measured 0.5), and the mean absolute error was 0.18 eV (20% of the mean size) in rev-vdW-DF2, 0.33 (37%) in r²SCAN+rVV10, 0.18 (21%) in optB88-vdW and 0.27 (30%) in RPBE. These are too few for a pass.", "A lower arrangement may exist. A fragment that is no step's reactant has seldom had such a start.", "Of 161 random states and tops on covered faces, a search twice as long from another seed found one lower by over 0.1 eV for 29 (18%), by 1.12 eV at most, and only a higher one for 25. It found one for 1 of the 2 that had none.", "In 14 random cases with no spin in the narrower cells, VASP's r²SCAN+rVV10 gave the saddles' heights over their two ends within 0.008 eV of this program's on average (1.0% of their mean size), and 0.04 eV at worst."], "outcome": "Its barrier is unknown, which doesn't show that the step is slow. DFT converged no saddle on the lowest proposed path, and gave no sound estimate of its top.", "reaction_energy_eV": {"covered": {"rev-vdW-DF2": -1.3, "r²SCAN+rVV10": -1.65, "optB88-vdW": -0.83, "RPBE": 0.25, "range": "1.90 eV, 189% of their mean size (0.82 eV without RPBE)", "signs": "differ, but only by RPBE's"}}, "notes": ["Si2H6* is bound differently on the clean face (Si to 2 Rh and 1 Si (×2); H to 1 Rh (×2)), so the two faces' values are of unlike states."], "doubts": ["Some of these results are doubtful; see the notes after them."], "notes_on_the_results": {"doubts": ["In rev-vdW-DF2 1 of 6 starts of Si2H6* didn't stay as they were. The lowest of those became SiH2SiH2* + 2 H*, 0.77 eV above the given state, which may be short-lived.", "In rev-vdW-DF2 4 of 6 starts of Si2H6* on the clean face didn't stay as they were. The lowest of those became SiH3SiH2* + H*, 0.06 eV above the given state, which may be short-lived.", "In rev-vdW-DF2 1 of 5 starts of SiH3* on the clean face didn't stay as they were. The lowest of those became SiH2* + H*, 0.12 eV below the given state, which may be short-lived."]}, "run_times": ["a search for a fragment's layers with the learned potential PET-MAD (208 atoms): 9,397 s on 16 vCPUs (AMD EPYC).", "anneals by molecular dynamics, and relaxations with a learned potential, and not DFT (152 atoms): 125 s on one shared H100.", "relaxations with a learned potential, and not DFT (152 atoms): 3 s on one shared H100.", "rev-vdW-DF2 relaxation of a slab in our DFT code, 4 runs (152 atoms): 181 to 674 s each on 16 vCPUs (AMD EPYC).", "rev-vdW-DF2 single point on a slab in our DFT code, with a search for lower electronic states, 3 runs (152 atoms): 73 to 388 s each on 16 vCPUs (AMD EPYC, Intel Xeon).", "a search for a fragment's poses with the learned potential PET-MAD (104 atoms): 358 s on 16 vCPUs (AMD EPYC).", "a search for a step's saddles with the learned potential PET-MAD, 2 runs (104 to 160 atoms): 3,914 to 6,622 s each on 16 vCPUs (AMD EPYC).", "a search for a fragment's poses among spectators with the learned potential PET-MAD (160 atoms): 666 s on 16 vCPUs (Intel Xeon).", "rev-vdW-DF2 search for a saddle and its ends in our DFT code, with the learned potential PET-MAD choosing the steps (160 atoms): 8,238 s on 16 vCPUs (Intel Xeon).", "r²SCAN+rVV10 single point on a slab in our DFT code, with a search for lower electronic states (152 atoms): 179 s on 16 vCPUs (AMD EPYC).", "optB88-vdW single point on a slab in our DFT code, with a search for lower electronic states (152 atoms): 48 s on 16 vCPUs (AMD EPYC).", "RPBE single point on a slab in our DFT code, with a search for lower electronic states (152 atoms): 46 s on 16 vCPUs (AMD EPYC).", "rev-vdW-DF2 relaxation of a held top in our DFT code, with the learned potential PET-MAD choosing the steps (160 atoms): 576 s on 16 vCPUs (Intel Xeon)."]}